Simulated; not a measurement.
{"material": "amorphous SiO₂/largely crystalline HfO₂ with an oxide layer of 50% La and 50% Pa", "family": "dipole layers between amorphous silica and largely crystalline hafnia", "design": {"dopant": "La", "codopant": "Pa", "share": 50}, "added_cations_1e14_per_cm2": {"La": 3.63, "Pa": 3.63}, "method": "Learned potentials made this structure. NEP89 quenched the two films, and PET-MAD relaxed them, and then, with every mass set to 25 u, melted the middle of the stack at 5000 K, held it at 3200 K for 4.5 ps, cooled it to 1400 K in 9 ps and then to 100 K, and relaxed it. r²SCAN at 500 eV (PAW, Γ point, dipole correction) then relaxed it for up to 12 steps, towards 0.12 eV/Å. Atoms tagged 0 stayed where the potentials put them, and those tagged 2 moved as one body. The undoped stacks' and crystalline oxides' values were calculated beforehand in the DFT code, with the same PAW files. A threshold shift is the vacuum step of a blank, which is the same stack with a layer of HfO₂, less this stack's.", "check_against_measurements": "This method missed its check: for six elements, differences between mean shifts were 0.32 V off, where 0.25 was allowed and predicting no change gives 0.44. That supports a large change's direction, and not its size. The other quantities are unchecked. No measured shift was compared for Pa.", "limits": "There is no silicon channel, gate metal or fixed charge, and the layer was put at the interface by hand. The potentials have no explicit long-range electrostatics. PET-MAD's energies favour large dipoles more than r²SCAN's do, so it probably exaggerates differences between layers. The slab's free faces can set its gap. The melt's height is fixed by an assumed volume for each oxide, which the added thickness mostly repeats.", "note": "This is one small glass. Its step scatters from glass to glass by 0.6 to 1.2 V, depending on the layer, so only the mean of many is a prediction. A state's shares are as the DFT code divides it among the atoms, and another division would give other shares.", "zero_of_the_shifts": "The blank only adds HfO₂ to HfO₂, which should shift nothing, yet its vacuum step lies 0.26 ± 0.05 V from that of the stack with no layer, for an unknown cause. So the zero of these shifts is unsure by about that much, and those from the blank were mostly more negative than the measured ones.", "threshold_shift_of_all_cells_V": {"mean": -0.387, "standard_error": 0.07, "cells": 128, "mean_from_the_stack_with_no_layer": -0.122}, "r2SCAN": {"vacuum_step_hafnia_less_silica_eV": -2.538, "slab_gap_eV": 2.181, "highest_filled_state_shares": {"O": 0.94, "Si": 0.03, "Hf": 0.0, "La": 0.02, "Pa": 0.0}, "lowest_empty_state_shares": {"O": 0.1, "Si": 0.0, "Hf": 0.01, "La": 0.0, "Pa": 0.89}, "threshold_shift_V": 1.271, "largest_force_left_eV_per_angstrom": 0.083, "dopants": {"La": {"effective_coordination_number": 4.66, "oxygen_bond_angstrom": 2.373, "share_of_its_oxygens_on_Si": 0.75, "share_of_its_oxygens_on_Hf": 0.38}, "Pa": {"effective_coordination_number": 5.32, "oxygen_bond_angstrom": 2.192, "share_of_its_oxygens_on_Si": 0.37, "share_of_its_oxygens_on_Hf": 0.63}}, "Si_O_Si_bridges": 35, "oxygens_on_one_Si": 26, "O_O_bonds": 0}, "structure_from_the_learned_potentials": {"cell_angstrom": [10.5, 10.5, 30.0], "elements": "O O Si O O O O O O Si Si O Si Si Si O O O Si O O O Si O O O Si Si O O Si O O O Si O Si O O Si O O O O O Si O Si O Si Si O O Si Si Si O O O O O Si O O O O Si Si O O O O Hf O O Hf Hf O O Hf O O O Hf O O O O O O O O O Hf O O O Hf Hf O O Hf O Hf O O Hf O Hf O Hf O O O Hf O Hf Hf O O O O O Hf Hf O Hf Hf Hf Hf O O O O O O Hf O O O O Hf O O O O O O O La O La O O O Pa La O Pa O O Pa La O O O O Pa", "tags": "011110111000001011111011111000010110111000100010011000110110111011010101211221211111222112112222112221111222212121111222221121121111112211222222111111111111111111111111", "positions_angstrom": [[4.499, 5.243, 8.204], [2.122, 2.581, 9.722], [3.299, 10.306, 16.16], [7.942, 4.697, 13.328], [0.517, 5.379, 18.557], [5.368, 9.921, 8.034], [4.533, 6.028, 15.084], [1.523, 7.263, 11.734], [1.795, 2.316, 12.276], [0.792, 3.009, 8.854], [7.914, 2.068, 6.58], [8.447, 5.785, 8.713], [2.76, 0.124, 5.84], [0.438, 2.083, 6.069], [7.776, 5.632, 10.206], [2.792, 8.955, 5.426], [9.455, 5.167, 16.58], [7.091, 6.887, 11.046], [7.218, 3.265, 13.602], [5.753, 3.658, 14.273], [10.352, 2.662, 10.163], [0.823, 3.657, 5.685], [5.56, 6.903, 11.693], [5.973, 1.224, 10.018], [9.691, 8.692, 11.844], [3.986, 4.092, 10.576], [1.186, 1.781, 10.873], [3.788, 9.513, 8.227], [1.086, 4.467, 8.135], [6.609, 2.054, 5.575], [2.963, 7.455, 6.257], [9.201, 7.711, 15.167], [4.731, 3.863, 5.95], [7.949, 2.159, 17.114], [4.913, 5.063, 9.753], [4.02, 1.155, 5.421], [0.511, 5.57, 16.869], [7.78, 10.475, 11.284], [5.367, 5.61, 12.656], [8.201, 5.135, 7.256], [9.337, 1.757, 5.827], [6.716, 5.608, 6.687], [1.1, 0.22, 10.916], [8.079, 3.522, 7.284], [2.84, 0.066, 7.459], [6.01, 0.874, 8.449], [4.625, 6.57, 10.393], [5.057, 2.26, 6.107], [9.622, 5.495, 6.486], [0.255, 7.735, 12.631], [6.543, 1.014, 11.516], [3.342, 8.028, 7.734], [1.396, 0.926, 5.379], [5.08, 5.308, 6.674], [5.556, 3.488, 20.013], [4.689, 4.877, 13.925], [7.493, 1.018, 7.77], [7.389, 9.312, 19.315], [1.416, 4.335, 16.312], [1.676, 6.366, 6.274], [5.446, 0.314, 12.514], [8.482, 9.577, 12.436], [9.048, 5.096, 11.059], [4.261, 6.503, 5.876], [3.55, 9.561, 9.805], [6.493, 4.667, 9.914], [0.707, 5.04, 6.623], [9.372, 5.026, 12.672], [0.707, 1.94, 7.651], [8.268, 2.524, 14.565], [5.08, 1.998, 7.72], [6.977, 2.417, 12.223], [9.043, 4.73, 23.082], [5.799, 2.241, 20.997], [5.723, 7.421, 20.325], [3.792, 2.143, 24.187], [7.292, 2.144, 24.189], [3.518, 9.896, 14.585], [5.541, 6.092, 24.562], [2.026, 9.414, 19.082], [1.923, 2.217, 20.446], [6.131, 1.07, 15.175], [9.059, 7.555, 20.887], [9.382, 8.976, 19.455], [0.288, 8.867, 22.806], [9.044, 3.288, 24.611], [3.791, 8.866, 22.803], [2.08, 9.495, 16.909], [6.865, 5.326, 16.492], [3.796, 6.144, 22.604], [3.148, 1.432, 16.258], [3.868, 5.499, 18.675], [7.286, 8.865, 22.804], [9.036, 9.979, 23.089], [7.29, 6.146, 22.604], [9.037, 0.844, 24.561], [6.138, 0.824, 18.622], [0.218, 6.147, 20.454], [5.539, 9.982, 23.092], [7.296, 3.616, 22.795], [2.041, 3.286, 24.605], [0.022, 1.477, 20.386], [5.47, 4.877, 20.895], [5.011, 5.712, 16.95], [9.478, 8.558, 17.516], [0.292, 6.147, 22.602], [5.544, 4.732, 23.08], [5.54, 0.847, 24.568], [0.288, 7.389, 24.192], [8.558, 2.209, 20.066], [3.79, 7.39, 24.192], [5.38, 10.173, 20.906], [9.036, 8.534, 24.616], [4.742, 9.882, 16.819], [0.318, 8.807, 15.763], [0.74, 7.93, 19.679], [7.455, 6.461, 20.524], [0.29, 2.143, 24.186], [2.039, 6.09, 24.558], [3.794, 3.614, 22.793], [2.04, 0.844, 24.559], [0.288, 0.895, 22.602], [9.907, 6.466, 13.125], [7.177, 0.712, 20.444], [7.286, 7.39, 24.193], [0.246, 0.014, 19.06], [8.424, 0.724, 15.418], [2.039, 9.978, 23.087], [5.345, 9.185, 18.811], [3.92, 6.433, 20.392], [7.289, 9.438, 15.759], [6.561, 3.84, 18.816], [3.538, 8.107, 19.348], [2.184, 10.172, 20.976], [3.797, 0.895, 22.604], [2.039, 8.533, 24.614], [3.727, 1.189, 20.588], [0.111, 4.067, 13.044], [7.287, 0.896, 22.605], [0.292, 3.616, 22.791], [5.537, 8.537, 24.621], [2.043, 4.73, 23.08], [9.04, 6.092, 24.56], [5.542, 3.29, 24.607], [0.029, 2.727, 18.648], [7.318, 8.653, 13.152], [0.9, 8.628, 13.848], [1.042, 7.005, 16.478], [4.448, 3.714, 16.795], [2.776, 9.426, 11.785], [9.069, 10.388, 20.984], [2.27, 3.608, 18.419], [3.632, 0.159, 18.896], [4.227, 2.845, 19.335], [8.165, 6.242, 18.696], [8.711, 3.716, 18.278], [2.172, 4.786, 11.528], [4.874, 8.124, 12.506], [7.97, 7.169, 16.623], [9.057, 4.938, 20.858], [2.07, 5.371, 20.872], [5.484, 1.942, 16.912], [1.442, 2.795, 14.472], [10.301, 0.287, 15.855], [8.889, 0.091, 13.608], [5.795, 7.556, 17.529], [3.195, 4.297, 13.622], [5.701, 9.448, 14.217]]}, "structure_after_r2SCAN": {"cell_angstrom": [10.5, 10.5, 30.0], "elements": "O O Si O O O O O O Si Si O Si Si Si O O O Si O O O Si O O O Si Si O O Si O O O Si O Si O O Si O O O O O Si O Si O Si Si O O Si Si Si O O O O O Si O O O O Si Si O O O O Hf O O Hf Hf O O Hf O O O Hf O O O O O O O O O Hf O O O Hf Hf O O Hf O Hf O O Hf O Hf O Hf O O O Hf O Hf Hf O O O O O Hf Hf O Hf Hf Hf Hf O O O O O O Hf O O O O Hf O O O O O O O La O La O O O Pa La O Pa O O Pa La O O O O Pa", "tags": "011110111000001011111011111000010110111000100010011000110110111011010101211221211111222112112222112221111222212121111222221121121111112211222222111111111111111111111111", "positions_angstrom": [[4.499, 5.243, 8.204], [2.14, 2.582, 9.699], [3.426, 10.286, 16.165], [8.003, 4.745, 13.382], [0.608, 5.474, 18.586], [5.368, 9.921, 8.034], [4.613, 6.021, 15.146], [1.551, 7.291, 11.742], [1.822, 2.431, 12.265], [0.792, 3.009, 8.854], [7.914, 2.068, 6.58], [8.447, 5.785, 8.713], [2.76, 0.124, 5.84], [0.438, 2.083, 6.069], [7.785, 5.633, 10.194], [2.792, 8.955, 5.426], [9.558, 5.25, 16.621], [7.103, 6.904, 11.012], [7.287, 3.308, 13.615], [5.825, 3.676, 14.328], [10.368, 2.675, 10.18], [0.823, 3.657, 5.685], [5.594, 6.896, 11.687], [5.99, 1.242, 10.021], [9.79, 8.807, 11.789], [4.034, 4.046, 10.579], [1.216, 1.835, 10.883], [3.788, 9.513, 8.227], [1.086, 4.467, 8.135], [6.609, 2.054, 5.575], [2.963, 7.455, 6.257], [9.326, 7.686, 15.236], [4.731, 3.863, 5.95], [7.971, 2.245, 17.097], [4.931, 5.035, 9.743], [4.02, 1.155, 5.421], [0.622, 5.631, 16.901], [7.929, 10.658, 11.273], [5.459, 5.632, 12.7], [8.201, 5.135, 7.256], [9.337, 1.757, 5.827], [6.716, 5.608, 6.687], [1.145, 0.276, 11.013], [8.079, 3.522, 7.284], [2.84, 0.066, 7.459], [6.01, 0.874, 8.449], [4.61, 6.523, 10.439], [5.057, 2.26, 6.107], [9.622, 5.495, 6.486], [0.282, 7.802, 12.61], [6.623, 1.108, 11.493], [3.342, 8.028, 7.734], [1.396, 0.926, 5.379], [5.08, 5.308, 6.674], [5.644, 3.508, 20.058], [4.764, 4.898, 13.954], [7.493, 1.018, 7.77], [7.518, 9.354, 19.307], [1.507, 4.367, 16.383], [1.676, 6.366, 6.274], [5.585, 0.352, 12.528], [8.6, 9.7, 12.387], [9.043, 5.097, 11.066], [4.261, 6.503, 5.876], [3.565, 9.555, 9.807], [6.509, 4.663, 9.915], [0.707, 5.04, 6.623], [9.396, 5.116, 12.668], [0.707, 1.94, 7.651], [8.345, 2.522, 14.533], [5.08, 1.998, 7.72], [7.0, 2.519, 12.212], [9.154, 4.775, 23.119], [5.905, 2.275, 21.054], [5.844, 7.453, 20.358], [3.902, 2.188, 24.225], [7.402, 2.189, 24.227], [3.625, 9.834, 14.603], [5.651, 6.137, 24.6], [2.141, 9.458, 19.105], [1.996, 2.245, 20.489], [6.231, 1.037, 15.198], [9.138, 7.582, 20.87], [9.513, 9.041, 19.506], [0.398, 8.911, 22.843], [9.155, 3.332, 24.649], [3.902, 8.91, 22.84], [2.187, 9.535, 16.933], [6.99, 5.367, 16.507], [3.906, 6.189, 22.641], [3.342, 1.421, 16.245], [3.986, 5.552, 18.73], [7.396, 8.909, 22.842], [9.147, 10.023, 23.126], [7.4, 6.19, 22.641], [9.148, 0.889, 24.599], [6.216, 0.848, 18.661], [0.323, 6.193, 20.488], [5.65, 10.027, 23.129], [7.406, 3.66, 22.833], [2.151, 3.33, 24.642], [0.089, 1.548, 20.397], [5.597, 4.911, 20.927], [5.138, 5.696, 16.991], [9.621, 8.494, 17.602], [0.402, 6.191, 22.64], [5.655, 4.777, 23.118], [5.651, 0.892, 24.606], [0.399, 7.434, 24.229], [8.614, 2.248, 20.061], [3.9, 7.435, 24.229], [5.486, 10.205, 20.941], [9.146, 8.578, 24.654], [4.866, 9.892, 16.851], [0.417, 8.805, 15.776], [0.866, 7.992, 19.773], [7.549, 6.456, 20.561], [0.4, 2.187, 24.223], [2.15, 6.135, 24.596], [3.904, 3.659, 22.831], [2.15, 0.888, 24.596], [0.398, 0.94, 22.64], [9.83, 6.603, 13.066], [7.273, 0.756, 20.466], [7.397, 7.434, 24.23], [0.367, 0.076, 19.101], [8.495, 0.734, 15.427], [2.15, 10.022, 23.124], [5.459, 9.218, 18.84], [4.032, 6.489, 20.427], [7.39, 9.381, 15.732], [6.619, 3.808, 18.826], [3.658, 8.159, 19.392], [2.312, 10.196, 21.015], [3.908, 0.94, 22.642], [2.15, 8.578, 24.652], [3.81, 1.214, 20.626], [0.181, 4.229, 13.065], [7.398, 0.94, 22.643], [0.402, 3.66, 22.829], [5.647, 8.581, 24.658], [2.154, 4.774, 23.118], [9.151, 6.137, 24.598], [5.653, 3.334, 24.644], [0.08, 2.837, 18.716], [7.403, 8.782, 13.053], [0.937, 8.671, 13.848], [1.21, 7.036, 16.478], [4.539, 3.723, 16.879], [2.819, 9.436, 11.787], [9.17, 10.443, 21.027], [2.344, 3.7, 18.515], [3.732, 0.207, 18.921], [4.293, 2.886, 19.421], [8.221, 6.092, 18.741], [8.76, 3.808, 18.254], [2.237, 4.848, 11.464], [4.957, 8.141, 12.51], [8.053, 7.246, 16.679], [9.176, 4.966, 20.924], [2.179, 5.406, 20.899], [5.54, 1.936, 16.923], [1.516, 2.926, 14.438], [10.322, 0.251, 15.973], [9.013, 0.116, 13.64], [5.924, 7.556, 17.576], [3.272, 4.351, 13.631], [5.812, 9.493, 14.156]]}, "run_times": ["melt and quench of 2 cells with the learned potential PET-MAD, 64 runs (168 atoms): 1,933 to 6,230 s each on 4 vCPUs (AMD EPYC, Intel Xeon).", "r²SCAN relaxation, 128 runs (168 atoms): 371 to 2,107 s each on 16 vCPUs (AMD EPYC, Intel Xeon).", "HSE06 single point, 4 runs (168 atoms): 621 to 896 s each on 16 vCPUs (AMD EPYC, Intel Xeon)."]}